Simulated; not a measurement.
{"formula": "Y8AuAs3Te4", "space_group": "R-3m", "property": "Mössbauer parameters", "of": {"nucleus": "197Au"}, "method": {"name": "r²SCAN+rVV10", "program": "dft", "known_error": "Those of linear gold(I) were 11 to 38% too small, and those of square-planar gold(III) up to 1.9 mm/s off, most of all where the measured one is near zero. These runs use the DFT code's usual PAW data, as the ground state did."}, "notes": ["The hyperfine field rests on the calculated magnetic order, leaves out its orbital and dipolar parts, which can be as large, and isn't given as a value. It has hardly been tested at this nucleus, and may be several times off.", "Spin–orbit coupling is left out, which can move the gradients at and beside Au and Te. In our tests it moved some heavy elements' by next to nothing, and Bi's in Bi₂Se₃ by over half.", "The gradients are those of the magnetic state, whose order, uneven filling of the orbitals or slight distortion can give a site a gradient or an asymmetry that the structure's symmetry forbids.", "The line was fitted to shifts from −1.47 to +2.45 mm/s, so one outside that range may be further off."], "caution": "The crystal's structure or ground state is in some doubt; see the notes after the results.", "values": {"sites": {"Au": {"isomer_shift_mm_per_s": null, "quadrupole_splitting_mm_per_s": 0.55, "Vzz_1e21_V_per_m2": 5.18, "asymmetry": 0, "Vzz_axis": "along c", "contact_hyperfine_field_T": null}}}, "structure": {"cell": {"a": 8.431, "c": 21.009}, "sites": [["Y", "6c", 0, 0, 0.2608], ["Y", "18h", 0.1669, 0.8331, 0.5929], ["Au", "3a", 0, 0, 0], ["As", "9e", 0.5, 0, 0], ["Te", "3b", 0, 0, 0.5], ["Te", "9d", 0.5, 0, 0.5]], "relaxed_in": "r²SCAN+rVV10", "starting_structure": "a calculated one from the Alexandria database"}, "ground_state": {"method": "r²SCAN+rVV10", "program": "dft", "energy_above_hull_meV_per_atom": 38, "magnetic_order": "ferromagnetic", "kind_of_order_is_decided_in_this_method": false}, "notes_on_the_results": {"notes": ["The parameters are for atoms at rest. Velocities are for the γ ray of 77.3 keV. The splitting has the sign of eQVzz, for the ground level's tabulated quadrupole moment Q of +547 mb (Stone, IAEA, INDC(NDS)-0833, 2021).", "At Au the isomer shift comes out as +8.18 mm/s.", "At Au, a coarser mesh of k-points changes the quadrupole splitting by 0.04 mm/s.", "At Au the calculation gives a contact hyperfine field of −38.6 T, counted as positive along the crystal's net spin moment.", "By Löwdin's projections in the DFT code, Au's d orbitals hold 9.53 electrons, and dxy + dx²−y² − (dxz + dyz)/2 − dz² is −0.02, with z along the axis of Vzz. These counts move charge from anions to cations, so they compare only between sites with like neighbours, and to about 0.03 electron. A positive imbalance makes Vzz more positive, but uneven p orbitals, which aren't counted, often outweigh it.", "The isomer shift is against a source in Pt, from the density at the nucleus by a straight line that is fitted to the measured shifts of 12 sites. It misses those by nearly a fifth of their range, so the shift isn't given as a value.", "The remaining notes are on the crystal's structure and ground state.", "The magnetic order is undecided, since a rougher run with opposed spins, which are slight within the atomic spheres, ended near or below parallel spins and wasn't followed up. DFT often gives a metal weak moments that the real one lacks, so this one's may not be real."]}, "run_times": {"this_property": ["r²SCAN+rVV10 single point with electric field gradients (16 atoms, 432 k-points, spin-polarised): 2.0 min on 16 vCPUs (Intel Xeon).", "r²SCAN+rVV10 single point with electric field gradients on a coarser k-mesh as a check (16 atoms, 6×6×6 k-mesh, spin-polarised): 7.9 min on 4 vCPUs (Intel Xeon).", "r²SCAN+rVV10 single point (16 atoms, 8×8×8 k-mesh, spin-polarised): 1.9 min on 16 vCPUs (Intel Xeon).", "Together these used 94 vCPU-minutes."]}}